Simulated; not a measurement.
{"what": "The passage of one Pd atom through monolayer 1H-MoS₂ with one S vacancy in the upper face.", "series": ["Metals through monolayer 1H-MoS₂ with one S vacancy in the upper face (the metal changes)", "Pd through monolayer 1H-MoS₂ with one S vacancy in the upper face, under biaxial tension (the strain changes)", "Pd through openings in monolayer 1H-MoS₂ (the opening changes)", "Pd through sheets with one chalcogen vacancy in the upper face (the sheet changes)"], "method": "Plane-wave PAW DFT in our DFT code, with a smooth cutoff about 450 eV, Gaussian smearing of 0.01 eV, a dipole correction and a search for lower electronic states at each minimum and top. Structures, and every value that names no other method, are from r²SCAN+rVV10 on Γ alone, at its own lattice constant. The values of HSE06+rVV10, rev-vdW-DF2, RPBE are single points at those structures, and not their own minima or saddles. HSE06's rVV10 has our DFT code's own fitted damping. RPBE has no dispersion. Each value under energies includes the change that r²SCAN+rVV10 gave on a Γ-centred 3×3 k-mesh. The periodic cell is neutral, with one guest, and the sheet free-standing, with no substrate, metal film or field. Energies are static, with no zero-point or thermal terms, and with collinear spin and no spin–orbit coupling.", "search": "The learned potential PET-MAD-S 1.6 proposed the structures: it dropped the atom on up to ten spots of each face (or of one, where they're alike) and put it at 16 random places in the sheet, all within 2.4 Å of the defect's middle, and relaxed 14 ways through, of which 1 had its minima relaxed in DFT. The minima and tops given here were then relaxed in r²SCAN+rVV10, with every atom free and the cell fixed, the tops by a climbing elastic band. The atom was also dropped into the widest channel in r²SCAN+rVV10 itself. The path is the lowest over all those hops, which may be joined through copies by symmetry. Hops that looked far lower than the highest weren't climbed. No path was tried on which the atom stays behind in place of one of the sheet's, so a lower route may exist.", "lab_check": "The barriers are unchecked, as we found no measured one for a metal's passage through a known opening. Against related measurements, mostly on supported sheets or bulk crystals, r²SCAN+rVV10 missed two of our marks. Taking a top under the free atom's energy plus 0.3 eV as passable, it gave 4 of 5 reported outcomes (3 of them inferred with DFT's help), but not the only one that was blocked, Au at bilayer silica. For K on graphene it gave a binding 46% (0.46 eV) stronger, and a height just over 7% lower, than those on graphite, against marks of 25% and 7%. It met our marks on 6 bond lengths in graphene's holes (1.2% off on average; 4 are EXAFS fits of N-doped carbon powders) and on adatoms' sites and magnetism (5 of 6 right, but not Co's site).", "known_errors": "The search can miss a lower path or minimum. A second one, with other random starts and twice the effort, moved 5 of 58 random cases' barriers by over 0.1 eV: one down by 0.4 eV (53%), and four up by 8 to 14%. Another learned potential led DFT to a barrier over 0.1 eV lower in 2 of 27 (by 4 to 5%), and to such a deeper minimum in 1 of 28 (by 7% of its binding). Cells about twice as large moved 10 barriers by 0.05 eV on average (1.5% of their mean, but 45% of the smallest), and their binding energies by up to 7%, though the cases that depend most on the k-mesh weren't among them. In 4 cases VASP, on the same structures, differed by up to 0.02 eV in the barrier (at most 8%) and up to 0.13 eV in the binding energy (29% of that one).", "definitions": "A minimum counts if the guest has pulled none of the sheet's atoms from its place and lies within 3.2 Å of the defect's axis, or else only where no other was found. A landing is the lowest such one that an atom dropped from that side relaxed into, which can lie within the sheet, or at which the proposed paths stopped at over 2.1 Å from the middle on that side, if the way from there has the same top. A barrier is the path's top over that landing, so it leaves out the energy to get away again afterwards. The binding energy is the free atom's and the empty sheet's, less that of the deepest minimum that counts, which needn't lie on the path. A height is over the sheet's middle plane, as that lies about the atom. The solid metal is fcc Pd.", "empty_sheet": {"cell": "Mo27S53", "unstrained_lattice_constant_A": 3.172, "faces_are_alike": false, "widest_straight_channel_radius_to_the_nuclei_A": 1.76, "cell_moment_muB": {"r²SCAN+rVV10": 0.0, "HSE06+rVV10": 0.0, "rev-vdW-DF2": 0.0, "RPBE": 0.0}, "highest_filled_and_lowest_empty_level_from_the_upper_vacuum_eV": {"r²SCAN+rVV10": [-6.08, -4.83], "HSE06+rVV10": [-6.37, -4.65]}, "about": "This is the lowest form that was found from starts near the plain cut. One whose atoms have hopped to other sites could be lower.", "largest_move_as_the_opening_relaxed_A": 0.1}, "free_atom_moment_muB": {"r²SCAN+rVV10": 0.0, "HSE06+rVV10": 0.0, "rev-vdW-DF2": 0.0, "RPBE": 0.0}, "energies": {"barrier_from_above_eV": {"r²SCAN+rVV10": 6.06, "HSE06+rVV10": 5.78, "rev-vdW-DF2": 5.99, "RPBE": 6.22}, "barrier_from_below_eV": {"r²SCAN+rVV10": 4.13, "HSE06+rVV10": 3.74, "rev-vdW-DF2": 4.11, "RPBE": 4.52}, "binding_energy_eV": {"r²SCAN+rVV10": 4.55, "HSE06+rVV10": 4.15, "rev-vdW-DF2": 4.18, "RPBE": 3.2}, "top_over_the_free_atom_eV": {"r²SCAN+rVV10": 1.52, "HSE06+rVV10": 1.63, "rev-vdW-DF2": 1.81, "RPBE": 3.02}, "deepest_minimum_over_the_solid_metal_eV": {"r²SCAN+rVV10": -0.11}, "top_over_the_solid_metal_eV": {"r²SCAN+rVV10": 5.96}, "deepest_minimum_over_an_adatom_on_the_perfect_sheet_eV": {"r²SCAN+rVV10": -1.9, "HSE06+rVV10": -2.0, "rev-vdW-DF2": -1.84, "RPBE": -1.68}, "top_over_an_adatom_on_the_perfect_sheet_eV": {"r²SCAN+rVV10": 4.17, "HSE06+rVV10": 3.78, "rev-vdW-DF2": 4.15, "RPBE": 4.54}}, "agreement": {"barrier_from_above": "The 4 functionals span 0.44 eV (7% of r²SCAN+rVV10's value), and agree on the sign.", "binding_energy": "The 4 functionals span 1.35 eV (30% of r²SCAN+rVV10's value), and agree on the sign.", "top_over_the_free_atom": "The 4 functionals span 1.50 eV (99% of r²SCAN+rVV10's value), and agree on the sign."}, "rates": {"about": "log₁₀ of the passages a second of an atom at the upper landing, by Arrhenius's law with an assumed, and not calculated, attempt frequency of 10¹³ per second. It leaves out getting away on the far side, and the atom's leaving by easier ways.", "at_100_C": {"r²SCAN+rVV10": -68.8, "HSE06+rVV10": -65.1, "rev-vdW-DF2": -67.9, "RPBE": -71.0, "spread_in_decades": 5.9}, "at_400_C": {"r²SCAN+rVV10": -32.4, "HSE06+rVV10": -30.3, "rev-vdW-DF2": -31.8, "RPBE": -33.6, "spread_in_decades": 3.3}}, "landing_from_above": {"height_A": 1.9, "nearest_neighbours_A": {"Mo": [2.65, 2.65, 2.65]}, "guest_hirshfeld_moment_muB": 0.0, "guest_bader_charge_e": -0.16, "largest_move_of_a_sheet_atom_A": 0.06, "cell_moment_muB": {"r²SCAN+rVV10": 0.0, "HSE06+rVV10": 0.0, "rev-vdW-DF2": 0.0, "RPBE": 0.0}, "highest_filled_and_lowest_empty_level_from_the_upper_vacuum_eV": {"r²SCAN+rVV10": [-6.0, -4.47], "HSE06+rVV10": [-6.3, -4.31]}}, "landing_from_below": {"height_A": -2.81, "nearest_neighbours_A": {"S": [2.31, 2.31, 2.36], "Mo": [2.77]}, "guest_hirshfeld_moment_muB": 0.0, "guest_bader_charge_e": 0.23, "largest_move_of_a_sheet_atom_A": 0.17, "cell_moment_muB": {"r²SCAN+rVV10": 0.0, "HSE06+rVV10": 0.0, "rev-vdW-DF2": 0.0, "RPBE": 0.0}, "highest_filled_and_lowest_empty_level_from_the_upper_vacuum_eV": {"r²SCAN+rVV10": [-5.98, -4.87], "HSE06+rVV10": [-6.3, -4.69]}}, "top_of_the_path": {"height_A": -0.39, "nearest_neighbours_A": {"S": [2.23, 2.45], "Mo": [2.4, 2.58, 2.88, 2.93]}, "guest_hirshfeld_moment_muB": 0.03, "guest_bader_charge_e": -0.1, "sheet_bonds_opened": ["Mo–S from 2.37 to 4.39 Å"], "sheet_bonds_made": ["Mo–S from 4.06 to 2.53 Å", "Mo–S from 4.00 to 2.53 Å"], "largest_move_of_a_sheet_atom_A": 1.57, "cell_moment_muB": {"r²SCAN+rVV10": 0.0, "HSE06+rVV10": 0.0, "rev-vdW-DF2": 0.0, "RPBE": 0.0}, "highest_filled_and_lowest_empty_level_from_the_upper_vacuum_eV": {"r²SCAN+rVV10": [-5.5, -5.23], "HSE06+rVV10": [-5.76, -5.1]}, "energy_of_bending_the_sheet_alone_eV": 5.85}, "path": {"about": "From above to below, in r²SCAN+rVV10, without the finer mesh. Energies count from the landing from above, and the images' include the smearing's entropy.", "steps": [{"minimum_eV": 0.0, "height_A": 1.9, "nearest_neighbours_A": {"Mo": [2.65, 2.65, 2.65]}}, {"hop": "climbed", "top_eV": 6.0, "images_height_A": [1.9, 1.45, 1.02, 0.44, -0.39, -0.95, -1.54, -2.51, -2.81], "images_eV": [0.0, 1.97, 3.87, 4.95, 6.02, 5.37, 5.75, 3.49, 1.93], "images_cell_moment_muB": [0, 0, 0, 0, 0, 0, 0, 0, 0], "its_dips_relaxed": [{"minimum_eV": 5.29, "height_A": -0.94, "nearest_neighbours_A": {"S": [2.28, 2.48, 2.48], "Mo": [2.37, 2.81, 2.81]}}]}, {"minimum_eV": 1.93, "height_A": -2.81, "nearest_neighbours_A": {"S": [2.31, 2.31, 2.36], "Mo": [2.77]}}], "crosses_this_far_from_the_axis_A": 1.2}, "structures": {"about": "Cartesian positions in Å, from r²SCAN+rVV10, of the guest and of 24 of the sheet's atoms about its way.", "cell": [[14.276, 8.242, 0.0], [-14.276, 8.242, 0.0], [0.0, 0.0, 17.0]], "empty": ["Mo 3.14 -1.81 -0.03", "Mo 1.53 0.89 -0.08", "S 3.08 0.00 1.52", "S 3.16 0.02 -1.60", "S -4.75 2.74 1.57", "S -4.76 2.75 -1.54", "Mo -1.53 0.89 -0.08", "S 0.00 0.00 -1.65", "Mo -3.16 3.65 0.00", "S -1.54 2.67 1.52", "S -1.60 2.73 -1.60", "Mo 0.00 3.63 -0.03", "S 1.54 2.66 1.52", "S 1.60 2.73 -1.60", "Mo 3.16 3.65 0.00", "Mo -3.14 -1.81 -0.03", "S -1.54 -2.66 1.52", "S -1.56 -2.75 -1.60", "Mo 0.00 -1.77 -0.08", "S 1.54 -2.66 1.52", "S 1.56 -2.75 -1.60", "Mo -4.74 0.92 0.00", "S -3.08 0.00 1.52", "S -3.16 0.02 -1.60"], "landing_from_above": ["Pd 0.00 0.00 1.85", "Mo 3.16 -1.82 -0.02", "Mo 1.58 0.91 -0.06", "S 3.11 0.00 1.53", "S 3.18 0.01 -1.59", "S -4.75 2.74 1.56", "S -4.76 2.75 -1.55", "Mo -1.58 0.91 -0.06", "S 0.00 0.00 -1.59", "Mo -3.17 3.66 0.00", "S -1.55 2.69 1.53", "S -1.60 2.75 -1.59", "Mo 0.00 3.64 -0.02", "S 1.55 2.69 1.53", "S 1.60 2.75 -1.59", "Mo 3.17 3.66 0.00", "Mo -3.16 -1.82 -0.02", "S -1.55 -2.69 1.53", "S -1.58 -2.76 -1.59", "Mo 0.00 -1.83 -0.06", "S 1.55 -2.69 1.53", "S 1.58 -2.76 -1.59", "Mo -4.75 0.91 0.00", "S -3.10 0.00 1.53", "S -3.18 0.01 -1.59"], "landing_from_below": ["Pd -1.65 0.95 -2.96", "Mo 3.14 -1.81 -0.03", "Mo 1.54 0.89 -0.09", "S 3.07 0.00 1.52", "S 3.18 0.02 -1.59", "S -4.73 2.73 1.55", "S -4.77 2.75 -1.56", "Mo -1.54 0.89 -0.19", "S 0.08 -0.05 -1.71", "Mo -3.17 3.66 -0.02", "S -1.53 2.63 1.44", "S -1.59 2.87 -1.68", "Mo 0.02 3.65 -0.05", "S 1.53 2.67 1.51", "S 1.62 2.74 -1.60", "Mo 3.17 3.65 0.01", "Mo -3.15 -1.84 -0.05", "S -1.54 -2.66 1.51", "S -1.56 -2.77 -1.60", "Mo 0.00 -1.78 -0.09", "S 1.53 -2.66 1.52", "S 1.57 -2.77 -1.59", "Mo -4.75 0.91 -0.02", "S -3.05 0.01 1.44", "S -3.28 -0.06 -1.68"], "top_of_the_path": ["Pd -0.69 0.97 -0.50", "Mo 3.30 -1.88 -0.13", "Mo 1.87 0.70 -0.33", "S 3.19 -0.09 1.44", "S 3.50 -0.10 -1.77", "S -4.66 2.67 1.60", "S -4.67 2.65 -1.38", "Mo -2.93 1.57 0.11", "S 0.48 -0.21 -1.99", "Mo -3.11 4.03 0.08", "S -1.50 2.85 1.57", "S -1.64 2.94 -1.59", "Mo 0.04 3.72 -0.07", "S 1.56 2.51 1.35", "S 1.64 2.77 -1.69", "Mo 3.19 3.60 -0.06", "Mo -3.19 -1.81 0.00", "S -1.41 -2.54 1.44", "S -1.58 -2.68 -1.61", "Mo 0.21 -1.81 -0.26", "S 1.65 -2.64 1.44", "S 1.73 -2.87 -1.70", "Mo -5.18 0.63 0.09", "S -3.43 -0.10 1.68", "S -3.47 -0.04 -1.56"]}, "run_times": ["relaxation with r²SCAN+rVV10 in our DFT code (3 atoms): 6 s on 8 vCPUs (AMD EPYC).", "starting structures, relaxed by the learned potential PET-MAD-S 1.6 (80 atoms): 50 s on 4 vCPUs (AMD EPYC).", "r²SCAN+rVV10 relaxations in our DFT code, with searches for lower electronic states, 22 runs (80 to 81 atoms): 90 to 760 s each on 16 vCPUs (AMD EPYC, Intel Xeon).", "a search for resting places and paths, by the learned potential PET-MAD-S 1.6 (81 atoms): 1,738 s on 8 vCPUs (AMD EPYC).", "r²SCAN+rVV10 climbing elastic band in our DFT code, with a search for lower electronic states at its top (81 atoms): 2,175 s on 16 vCPUs (Intel Xeon).", "single points in our DFT code, with searches for lower electronic states, by r²SCAN+rVV10, rev-vdW-DF2, RPBE, 5 runs (1 to 81 atoms): 143 to 1,325 s each on 16 vCPUs (AMD EPYC, Intel Xeon).", "HSE06+rVV10 single point in our DFT code, started from r²SCAN+rVV10's, with searches for lower electronic states, 5 runs (1 to 81 atoms): 25 to 47 s each on one H200.", "single points in our DFT code, with searches for lower electronic states, by r²SCAN+rVV10 (80 atoms): 393 s on 16 vCPUs (AMD EPYC).", "r²SCAN+rVV10 relaxation of the solid metal in our DFT code (1 atoms): 8 s on 8 vCPUs (AMD EPYC)."]}